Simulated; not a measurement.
{"formula": "Ga3AlN4", "space_group": "P-43m", "property": "point defect", "of": {"defect": "Mg on Al's site"}, "method": {"name": "HSE06 supercell at one k-point, with the atoms held where r²SCAN left them after a search in PBEsol, and corrected for its size", "program": "VASP 6.6.1, with our DFT code for the band gap and the permittivities, and pydefect 0.10.1 for the correction", "known_error": "Only two deep acceptors' levels were checked, which were 0.06 and 0.13 eV deeper than measured; it binds localised holes less deeply than our study in r²SCAN, by up to 2 eV in the widest gaps."}, "notes": ["Charges from +1 to −1 were calculated, in a supercell of 72 atoms whose images lie 10.0 Å apart. There, at one mean-value k-point, away from Γ, VASP relaxed seven defect structures with PBEsol, and then, with r²SCAN, the best at each charge that the defect held. A relaxation stops, often at its first step in the second functional, once it is predicted to gain under 4 meV more in the first or 8 meV in the second, and that gain is counted. One that runs out of steps may have up to 50 meV left. The size correction (after Kumagai and Oba) uses a static permittivity of 9.4.", "Only the nearest neighbours are listed, so longer bonds may be left out.", "The remaining notes are on the crystal's structure and ground state.", "The gap in r²SCAN is typically 20 to 30% too narrow, by our tests."], "caution": "Some of these results are doubtful; see the notes after them.", "structure": {"cell": {"a": 4.466}, "sites": [["Ga", "3c", 0, 0.5, 0.5], ["Al", "1a", 0, 0, 0], ["N", "4e", 0.2447, 0.2447, 0.2447]], "relaxed_in": "r²SCAN", "starting_structure": "a calculated one from the Open Quantum Materials Database"}, "values": {"host_band_gap_eV": 3.63, "stable_charges": [0, -1], "further_charges_may_be_stable": true, "transition_levels": [{"charges": "0/-1", "above_valence_band_eV": 0.44, "below_conduction_band_eV": 3.19}]}, "ground_state": {"method": "r²SCAN", "program": "our DFT code", "energy_above_hull_meV_per_atom": 12, "magnetic_order": "none"}, "notes_on_the_results": {"notes": ["VASP then ran HSE06 on three of the defect's structures and on the perfect cell, with the atoms held. Those are the states that were stable in r²SCAN or might become so, and the hybrid hasn't tested any other charge. The valence-band top is the perfect cell's highest level, moved by r²SCAN's step from its k-point to the true top, and the gap of 3.6 eV is HSE06's by our DFT code.", "As the Fermi level rises through the gap, the defect's charge goes from 0 to −1. (0/−1) lies 0.44 eV above the valence-band top and 3.19 eV below the conduction-band bottom. No positive state was found to be stable in the gap (but no starting structure put a second hole into the first one's distortion).", "Counting from the valence-band top, the study from r²SCAN's energies, in the same gap, has (0/−1) at 0.68 eV. That study's energy at a charge of 0 isn't plain r²SCAN's, whose self-interaction tends to spread a carrier. The trapped hole's energy is taken from its orbital, as calculated in the same structure without that carrier.", "At a charge of −1, it has 4 N at 2.02 Å, where Al had 4 N at 1.89 Å. At a charge of 0, with one unpaired electron and 54% of the atoms' spin on one N, it has 4 N at 1.99 to 2.22 Å, where Al had 4 N at 1.89 Å.", "With self-interaction taken out, the study in r²SCAN traps a hole 0.68 eV from the valence-band top, at a charge of 0. Methods can differ by half an eV or more on such a carrier, even on one structure.", "These further numbers aren't settled. Another state at a charge of 0 isn't counted, since a carrier has a wide orbital, which in so small a cell gains too much by exchange with itself. If it is counted, then by HSE06's own states, at 0 and −1, (0/−1) lies 0.46 eV above the valence-band top. The energy of so spread a hole depends on the cell. At its one k-point, the perfect crystal's highest filled level lies 0.06 eV below the valence-band top, and the hole gains up to 0.16 eV by exchange with itself.", "HSE06 often makes so wide a gap too narrow, by a few tenths of an eV or, in the widest, by over 2 eV, so levels may lie further from one edge or both than is given, and one just inside the true gap may be missed.", "The remaining notes are on the crystal's structure and ground state.", "Another structure of this formula, one from the Materials Project in space group Pm, lies 8 meV per atom below the crystal."]}, "run_times": {"this_property": ["Our DFT code, r²SCAN single point (8 atoms, 5×5×5 k-mesh): 5 s on 4 vCPUs (AMD EPYC).", "Our DFT code, HSE06 single point (8 atoms, 5×5×5 k-mesh): 6 s on 16 vCPUs (AMD EPYC).", "Our DFT code, r²SCAN single point with band energies (8 atoms, 256 k-points, bands at 4 k-points): 6 s on 4 vCPUs (AMD EPYC).", "Our DFT code, r²SCAN DFPT Γ-point phonons, permittivity and Born charges with their ground state (8 atoms, 256 k-points, further k-points of its own for the field's response): 11 s on 16 vCPUs (AMD EPYC).", "pydefect, finite-size charge corrections, 10 runs: 2 to 3 s each on 4 vCPUs (AMD EPYC), summing to 21 s.", "Its runs, timed or not, include those on the perfect crystal, and the semilocal search for the defect's structures."]}}